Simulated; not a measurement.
{"formula": "RbAgRe2O8", "space_group": "C2/m", "property": "spin–orbit splittings at the band edges", "method": {"name": "r²SCAN with spin–orbit coupling", "program": "dft", "known_error": "In our tests on 11 semiconductors with no atom heavier than tellurium, r²SCAN's split-off energies were typically 5% under the measured ones (in Carrier and Wei, arXiv:cond-mat/0403409), while its gaps are usually too narrow, and its spin splittings have had only one test against measurement (Sakano et al., arXiv:1205.3005)."}, "notes": ["The bands, and so the gap, were made self-consistent with spin–orbit coupling, with no atom moved.", "The crystal has an inversion, which with time reversal keeps every level twofold, so no band's spins are split.", "Coordinates of k are in the reciprocal axes of the conventional cell.", "The remaining notes are on the crystal's structure and ground state.", "r²SCAN puts Cu's and Ag's filled d levels too high, so such a compound's gap is typically 0.8 to 1.5 eV too narrow, and can close."], "caution": "The crystal's structure or ground state is in some doubt; see the notes after the results.", "structure": {"cell": {"a": 10.642, "b": 5.812, "c": 7.234, "beta": 113.5}, "sites": [["Rb", "2a", 0, 0, 0], ["Ag", "2d", 0, 0.5, 0.5], ["Re", "4i", 0.2159, 0, 0.6794], ["O", "4i", 0.1601, 0, 0.4201], ["O", "4i", 0.3929, 0, 0.7854], ["O", "8j", 0.1516, 0.2416, 0.7532]], "relaxed_in": "r²SCAN", "starting_structure": "a calculated one from the Alexandria database"}, "values": {"r²SCAN_gap_without_the_coupling_eV": 2.99, "r²SCAN_gap_with_the_coupling_eV": 2.93, "valence_top_at": "zone-boundary point k = (0.5, 0.5, 0)", "conduction_bottom_at": "zone-boundary point k = (0.5, 0.5, −0.5)", "valence_spin_splitting_meV": 0, "valence_spin_splitting_coefficient_α_eV_Å": 0, "conduction_spin_splitting_meV": 0, "conduction_spin_splitting_coefficient_α_eV_Å": 0}, "ground_state": {"method": "r²SCAN", "program": "dft", "energy_above_hull_meV_per_atom": 39, "magnetic_order": "none"}, "notes_on_the_results": {"notes": ["Without the coupling, neither edge is a threefold level that lies clear of the other bands, so no split-off energy is given.", "The remaining notes are on the crystal's structure and ground state.", "The crystal's relaxation moved far from the starting structure."]}, "run_times": {"this_property": ["r²SCAN+SOC single point with band energies (12 atoms, 48 k-points, with a search for the band edges over many further k-points): 12 s on 16 vCPUs (Intel Xeon)."]}}